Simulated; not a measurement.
{"formula": "Bi2OS2", "space_group": "Ibam", "property": "relaxed structure and formation energy", "method": {"name": "r²SCAN+rVV10", "program": "dft", "known_error": "On layered crystals in our tests, it missed measured formation enthalpies by 0.08 eV per atom and volumes by 1.9% on average. Its competing phases and elements may have used any of our builds. Put on one zero, their energies agreed within 0.13 meV per atom in nine of ten, but about one magnetic run in fifty ended in another state."}, "notes": ["A learned potential took the relaxation's first steps, and DFT finished it. No distortion of lower symmetry was looked for, except any that an order of spins or orbitals brings, so the crystal may be unstable against one.", "The values with spin–orbit coupling rest on a further run, with no atom moved. All the others leave it out. In our tests on four compounds of Pb, formation energies lay 0.12 eV per atom below measured enthalpies on average without the coupling, and 0.03 below with it.", "The hull is built from a list of measured and predicted phases of these elements, in the same method. Most of those were relaxed by a learned potential and then loosely by DFT, which in a few left the potential's cell as it was.", "Without spin–orbit coupling, which lowers free atoms of Tl, Pb, Bi and Po, the cohesive energy is too high.", "The formation energy is relative to rhombohedral Bi, O₂ molecules and orthorhombic S₈.", "Without spin–orbit coupling, the gap in r²SCAN+rVV10 of a compound of Pb, Bi or Po can be far wider than the real one, as it is in PbTe and Bi₂Te₃.", "With spin–orbit coupling a gap in r²SCAN+rVV10 is usually too narrow, so it needn't be nearer the real one than the gap without."], "structure": {"cell": {"a": 6.828, "b": 11.128, "c": 5.698}, "sites": [["Bi", "8j", 0.2225, 0.0954, 0], ["O", "4a", 0, 0, 0.25], ["S", "8j", 0.1516, 0.3691, 0]], "relaxed_in": "r²SCAN+rVV10", "before_relaxation": {"source": "a calculated one from the Alexandria database", "space_group": "Ibam", "cell": {"a": 6.955, "b": 11.152, "c": 5.752}, "sites": [["Bi", "8j", 0.2244, 0.0948, 0], ["O", "4a", 0, 0, 0.25], ["S", "8j", 0.1481, 0.368, 0]]}}, "values": {"formation_energy_eV_per_atom": -0.71, "energy_above_hull_meV_per_atom": 78, "cohesive_energy_eV_per_atom": 3.53, "band_gap_eV": 1.52, "gap_is_direct": false, "least_direct_gap_eV": 1.77, "density_g_per_cm3": 7.64, "volume_Å3_per_atom": 21.65, "magnetic_order": "none", "formation_energy_with_spin_orbit_eV_per_atom": -0.558, "band_gap_with_spin_orbit_eV": 1.07, "least_direct_gap_with_spin_orbit_eV": 1.27, "dimensions_of_bonding": 2, "is_polar": false, "nearest_neighbours_Å": {"Bi–O": 2.34, "Bi–S": 2.66}, "neighbours": {"Bi": "2 O at 2.34 Å (75° apart) and 5 S at 2.66 to 3.08 Å [distorted BiO₂S₅ pentagonal bipyramid]", "O": "4 Bi at 2.34 Å", "S": "5 Bi at 2.66 to 3.08 Å"}, "shortest_distances_of_other_pairs_Å": {"Bi–Bi": 3.55}, "lowest_mixture_of_other_formulas": [{"formula": "Bi2S3", "space_group": "Pnma", "share_of_atoms": 0.5, "formation_energy_eV_per_atom": -0.454, "structure_is_from": "the Materials Project"}, {"formula": "Bi2O2S", "space_group": "Pnnm", "share_of_atoms": 0.5, "formation_energy_eV_per_atom": -1.112, "structure_is_from": "the Materials Project"}], "energy_above_that_mixture_meV_per_atom": 73}, "measured": ["Measured on Bi2OS2 (tetragonal layered, CeOBiS2 type, P4/nmm): band gap 0.99 eV (powder, diffuse reflectance).", "Measured on Bi2S2O (P4/nmm): optical gap 0.99 eV (from a Tauc plot that assumes a direct transition, at an unstated temperature, by diffuse reflectance, on a powder)."], "notes_on_the_results": {"notes": ["Through its 2 O and 5 S, Bi shares faces with 2 Bi, edges with 6 Bi, and corners with 8 Bi.", "The strongest bonds, judged by their lengths, form layers, and the shortest contact between those is Bi–S at 3.08 Å.", "The crystal lies 78 meV per atom above another structure of this formula, one from the Materials Project in space group P4/nmm. That structure has a formation energy of −0.788 eV per atom and 21.7 Å³ per atom, and is listed with 10 atoms in its primitive cell. On its own mesh of k-points, that structure's gap is 1.3 eV in r²SCAN+rVV10. The Materials Project or the COD lists a sample in that space group.", "No moments survive from a start with parallel spins.", "The band gap is indirect, from a point near k = (0, 0, 0.61) to a point near k = (0.45, 0, 0). The least direct gap lies at a point near k = (0.45, 0, 0). Here k is in the reciprocal axes of the conventional cell."]}, "run_times": {"relaxation_and_ground_state": ["The learned potential PET-MAD, first guess at the structure, which DFT may not use (10 atoms): 10 s on 4 vCPUs (Intel Xeon).", "r²SCAN+rVV10 single point, 2 runs (10 atoms): 6 s (32 k-points) and 10 s (48 k-points, spin-polarised) on 4 vCPUs (AMD EPYC).", "r²SCAN+rVV10 relaxation (10 atoms, 48 k-points, 8 steps): 16 s on 4 vCPUs (AMD EPYC).", "r²SCAN+rVV10 relaxation (10 atoms, 200 k-points, 2 steps): 11 s on 16 vCPUs (AMD EPYC).", "r²SCAN+rVV10 single point with band energies (10 atoms, 48 k-points, bands at 66 k-points): 9 s on 16 vCPUs (AMD EPYC).", "r²SCAN+rVV10 single point with band energies, 2 runs (10 atoms, 48 k-points): 10 s (bands at 45 k-points) and 14 s (bands at 54 k-points) on 4 vCPUs (AMD EPYC).", "r²SCAN+rVV10+SOC single point with band energies, 2 runs (10 atoms, 32 k-points): 7 s (bands at 12 k-points) and 10 s (with a search for the band edges over many further k-points) on 16 vCPUs (AMD EPYC).", "Together these used 14 vCPU-minutes."]}}